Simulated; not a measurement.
{"formula": "MoSe2", "space_group": "R3m", "property": "barrier to an atom's migration", "of": {"atom": "Se", "mechanism": "interstitial", "path": "the easiest"}, "method": {"name": "HSE06 in a supercell, on paths from nudged elastic bands in the learned potential PET-MAD", "program": "The DFT code, with UPET 0.3.1 and ASE 3.30 for the paths", "known_error": "In our tests on 21 barriers of charged defects in insulators, nearly all of them vacancies, HSE06 missed the measured one by 0.16 eV on average and was too low in 17, where r²SCAN missed by 0.13 eV; none of those defects was neutral."}, "notes": ["The barrier is the least energy, above the lowest form of one isolated interstitial, at which the hops that were found join into an endless path. The energy to make the interstitial, its binding to other defects, and zero-point motion are left out.", "The supercell has 48 atoms and repeats every 10.1 Å, with the crystal's lattice held. The supercell is neutral, but its interstitial may pass charge to the crystal's bands, and a real one may be charged. The lattice is r²SCAN+rVV10's, and HSE06's own could give another barrier. Nothing is added to HSE06 for the dispersion forces that the ground state's method has.", "The potential's own values, the hops' lengths and the size corrections come from structures that the learned potential PET-MAD relaxed and DFT didn't. The potential was trained on r²SCAN.", "HSE06 samples the supercell's whole zone with one special k-point.", "An element's sites are numbered in the order in which the structure lists them.", "Fixed settings of DFT's correction of a hop: it takes up to 10 quasi-Newton steps, which start from the potential's force constants and move no atom over 0.2 Å. They end once the next is predicted to change the energy by under 0.02 eV, or 0.06 after the last that is allowed, and that change is added. A saddle whose first forces reach 0.15 eV/Å (rms) is also tested by a step off it, if any step is left. HSE06 takes its own such steps after the semilocal functional's, from that one's geometry and force constants wherever it has settled the cell."], "caution": "Some of these results are doubtful; see the notes after them.", "structure": {"cell": {"a": 3.308, "c": 19.602}, "sites": [["Mo", "3a", 0, 0, 0], ["Se", "3a", 0, 0, 0.2489], ["Se", "3a", 0, 0, 0.4178]], "relaxed_in": "r²SCAN+rVV10", "starting_structure": "a calculated one from the Open Quantum Materials Database"}, "values": {"barrier_eV": 0.3, "path_crosses_the_crystal": "in the ab plane", "hops_calculated_in_DFT": [{"between": "form A and form A", "length_Å": 1.12, "direction": "along a", "saddle_above_the_lowest_form_eV": 0.29}, {"between": "form A and form A", "length_Å": 2.18, "direction": "along a", "saddle_above_the_lowest_form_eV": 0.3}], "neighbours_of_the_moving_atom": {"at_the_limiting_saddle": "1 Se at 2.14 Å", "nearest_other_atom_there": "Se at 2.72 Å", "nearest_Se_there_had_they_not_moved": "1.51 Å"}, "size_correction_in_the_barrier_eV": -0.03, "by_the_learned_potential_alone": {"barrier_eV": 0.23, "energies_along_the_limiting_hop_without_size_correction_eV": [0.0, 0.04, 0.12, 0.22, 0.26, 0.22, 0.14, 0.04, 0.01], "limiting_hop_bows_by_Å": 0.5}}, "ground_state": {"method": "r²SCAN+rVV10", "program": "dft", "energy_above_hull_meV_per_atom": 0, "magnetic_order": "none"}, "notes_on_the_results": {"notes": ["As the potential relaxes it, without DFT, the interstitial can rest in several forms. Form A is at (0.22, 0.44, 0.16), with 2 Se at 2.22 to 2.45 Å. Form B, which is 0.54 eV higher, is at (0.67, 0.33, 0.17), with 4 Mo at 3.46 to 3.85 Å and 6 Se at 2.60 to 2.65 Å. Form C, which is 0.61 eV higher, is at (0.48, 0.24, 0.20), with 1 Mo at 2.60 Å and 1 Se at 2.25 Å. Form D, which is 0.61 eV higher, is a pair of Se atoms 2.25 Å apart, in place of one on a site of Se1.", "Each energy has its own size correction, for the strain between the defect and its periodic copies, which the potential finds in a cell of 192 atoms. That is rough here, since a separate search in PET-OMat has a correction for the limiting hop that would make the barrier 0.08 eV higher.", "For comparison, r²SCAN+rVV10 by the DFT code puts the limiting saddle 0.29 eV above the same form of the interstitial, with the same correction for the cell's size, where HSE06 has 0.30.", "The interstitial and the saddle were both started with a spin, and ended with none.", "On the interstitial as r²SCAN+rVV10 had relaxed it, HSE06 found forces of 0.27 eV/Å (rms), and took 1 step, which moved atoms by up to 0.03 Å. On the saddle as r²SCAN+rVV10 had relaxed it, HSE06 found forces of 0.27 eV/Å (rms), and took 1 step, which moved atoms by up to 0.03 Å.", "For such a defect a potential can be much farther from DFT than for a simple ion in a salt. To the potential this lattice is squeezed, with a mean pressure of 1.7 GPa, which can shift its own values.", "In the supercell the potential has 0.26 eV for the saddle that limits its own easiest path, and on the same structures, with no atom moved, a second potential, PET-OMat, has 0.26 eV.", "The search follows a limited number of forms and hops, and can miss a lower path. Of 41 candidate hops, 14 were followed to a saddle, and 7 of those proved to be several hops in a row. The limiting hop was first met as one leg of a longer hop's band.", "Fixed settings of the search for hops, unless a run says otherwise: BFGS relaxes the defect's forms to 0.015 eV/Å or for 150 steps, whichever comes first. A band starts with 5 to 9 images between its ends, and has springs of 1 eV/Å² and the improved tangent. FIRE moves it to 0.3 eV/Å or for 25 steps, and then, with its top image climbing and looser limits for the others, to 0.04 eV/Å or for 80 steps. A band that passes a resting place is split there. A top image that hasn't settled is then moved on its own, by BFGS. A hop is given up if its ends relax to other places, if over 0.12 eV/Å is left on its top image, or if an atom jumps over 2.2 Å between images. In a larger cell BFGS relaxes each form and saddle to 0.01 eV/Å or for 110 steps, with a saddle kept from moving along its band. Any band still running 120 minutes into the search is stopped, and so is any relaxation at 180 minutes. The finished bands in which one atom moves are also cut into legs, at each image that is lower than both its neighbours, and those whose images are up to about 2 Å apart are joined again by the crystal's symmetry. If they seem to cross the crystal over 0.05 eV lower than the whole hops do, the interstitial is dragged along each such leg, in steps of up to about 0.3 Å, with the atoms round it relaxed, and that starts a band of its own, with 5 to 11 images between its ends. Where that band joins two of the forms, it counts as a further hop, and DFT calculates every hop of a path that has one.", "The remaining notes are on the crystal's structure and ground state.", "At its size, the gap in r²SCAN+rVV10 is typically 20 to 40% too narrow, by our tests, and can be under half the real one."]}, "run_times": {"this_property": ["HSE06 single point, 9 runs: from 4 s (3 atoms, 100 k-points) to 2.5 min (49 atoms, 1 k-point, spin-polarised) on 16 vCPUs, summing to 16 min.", "r²SCAN+rVV10 single point, 10 runs: from 8 s (3 atoms, 100 k-points) to 2.1 min (49 atoms, 1 k-point, spin-polarised) on 4 vCPUs (Intel Xeon), summing to 9.6 min.", "The learned potential PET-MAD, relaxations and nudged elastic bands for an interstitial's hops (49 atoms, at least 13 paths, minima and saddles relaxed again with 193 atoms): 14 min on 16 vCPUs (AMD EPYC).", "The learned potential PET-MAD, dragging the interstitial along a leg of an earlier band, and that leg's own nudged elastic band (49 atoms): 55 s on 4 vCPUs (Intel Xeon).", "The learned potential PET-MAD, relaxations of a leg's saddle and the lowest form, in the supercell and the larger cell, then single points of the smaller cell in PET-OMat (49 atoms): 58 s on 4 vCPUs (AMD EPYC).", "The learned potential PET-MAD, finite-difference Hessian to precondition DFT's steps, 3 runs (49 atoms): 34 to 46 s each on 4 vCPUs, summing to 1.9 min.", "Together these used 8.7 vCPU-hours."]}}